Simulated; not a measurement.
{"formula": "Mn3Si", "space_group": "Fm-3m", "property": "surface energy and work function", "of": {"face": "(1 1 1)", "terminations": ["Mn, with Mn at 0.82 Å and Si at 1.63 Å beneath it as cut", "Mn, with Si at 0.81 Å beneath it as cut"]}, "method": {"name": "r²SCAN on a slab", "program": "dft", "known_error": "In our r²SCAN tests on four faces of Fe and Ni, work functions were 0.25 to 1.0 eV too low, and Fe's mean surface energy matched measurement; other magnets' are untested."}, "notes": ["The slab was started in the crystal's magnetic order, and no other was tried at the face.", "The surface stress is rough: in our test on one face of a metal, it went from 0.8 to 1.9 N/m with the mesh and the thickness.", "The moments are sizes, for each element's outermost atoms, however deep those lie. Each is within a sphere whose radius is about 0.4 of its atom's shortest bond, so a change in that bond at the face changes the value by that alone.", "The cut breaks 50.7 Mn–Mn (2.44 to 2.82 Å) and 36.2 Mn–Si (2.44 to 2.82 Å) bonds per nm², for the two new faces together.", "The slab's two sides differ, so its energy and stress are their means, and any pair of numbers is in the order of the terminations.", "The slab is bare and stoichiometric. A learned potential (PET-OMat) chose its cut and starting positions, from which r²SCAN relaxed it, with its middle held. A reconstruction may have been missed, and no other thickness was tried.", "The remaining notes are on the crystal's structure and ground state.", "A real form can lie above another if it is made at high pressure or temperature. DFT can also misrank two forms, as r²SCAN puts rutile above anatase, and hcp Co above bcc.", "r²SCAN can give a metal moments that are too large, or that the real one lacks, and can choose the wrong order.", "r²SCAN's large moments on Mn made several metals' volumes over 5% too large in our tests."], "caution": "The crystal's structure or ground state is in some doubt; see the notes after the results.", "structure": {"cell": {"a": 5.645}, "sites": [["Mn", "4a", 0, 0, 0], ["Mn", "8c", 0.25, 0.25, 0.25], ["Si", "4b", 0.5, 0.5, 0.5]], "relaxed_in": "r²SCAN", "starting_structure": "a measured one from the Crystallography Open Database", "slab": {"atoms": 16, "thickness_A": 13.0, "surface_cell": {"a": 3.99, "b": 3.99, "gamma": 120.0}}}, "values": {"mean_surface_energy_J_per_m2": 1.74, "work_function_eV": [3.85, 2.75], "mean_tensile_surface_stress_averaged_over_directions_N_per_m": -0.2, "outer_atoms_move_out_from_slab_middle_A": [{"Mn": 0.31}, {"Mn": 0.01}], "moment_within_spheres_of_topmost_atoms_μB": [{"Mn": 4.09}, {"Mn": 3.68}], "their_moment_within_spheres_in_the_crystal_μB": [{"Mn": 3.08}, {"Mn": 1.09}]}, "ground_state": {"method": "r²SCAN", "program": "dft", "energy_above_hull_meV_per_atom": 80, "magnetic_order": "ferrimagnetic"}, "notes_on_the_results": {"notes": ["The remaining notes are on the crystal's structure and ground state.", "The crystal lies 80 meV per atom above another structure of this formula, one from our own calculations in space group I4/mmm."]}, "run_times": {"this_property": ["The learned potential PET-OMat, first guess at the structure, which DFT may not use (4 atoms): 9 s on 4 vCPUs (Intel Xeon).", "The learned potential PET-OMat, screening and relaxations of candidate slabs, 3 runs (at most 96 atoms): from 19 s (1 face) to 53 s (7 faces) on 16 vCPUs, summing to 99 s.", "r²SCAN relaxation in a fixed cell, 3 runs (spin-polarised, cell with vacuum): from 2.4 min (16 atoms, 100 k-points, 4 steps) to 7.8 min (24 atoms, 70 k-points, 7 steps) on 16 vCPUs (AMD EPYC), summing to 14 min.", "r²SCAN single point, 3 runs (spin-polarised, cell with vacuum): from 70 s (16 atoms, 196 k-points) to 1.9 min (24 atoms, 140 k-points) on 16 vCPUs (AMD EPYC), summing to 4.4 min.", "r²SCAN single point, 3 runs (4 atoms, spin-polarised): from 94 s (3,920 k-points) to 3.1 min (4,620 k-points) on 4 vCPUs (AMD EPYC), summing to 6.5 min.", "Together these used 5.7 vCPU-hours.", "These runs were for 3 cuts of its faces together."]}}